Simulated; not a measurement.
{"formula": "YIrCuGe2", "space_group": "I-4m2", "property": "electric field gradients and quadrupole couplings", "method": {"name": "r²SCAN", "program": "dft", "known_error": "These runs use's own PAW data, which differ from the ground state's."}, "notes": ["The gradients are for atoms at rest. Vzz is the tensor's principal value of largest size. A coupling is the size of eQVzz/h, for the isotope's tabulated quadrupole moment Q (Stone, IAEA, INDC(NDS)-0833, 2021).", "Spin–orbit coupling is left out, which can move the gradients at and beside Ir. In our tests it moved some heavy elements' by next to nothing, and Bi's in Bi₂Se₃ by over half."], "caution": "Some of these results are doubtful; see the notes after them.", "structure": {"cell": {"a": 4.106, "c": 10.252}, "sites": [["Y", "2a", 0, 0, 0], ["Ir", "2c", 0, 0.5, 0.25], ["Cu", "2d", 0, 0.5, 0.75], ["Ge", "4e", 0, 0, 0.3793]], "relaxed_in": "r²SCAN", "starting_structure": "a calculated one from the Alexandria database"}, "values": {"sites": {"Y": {"Vzz_1e21_V_per_m2": -1.88, "asymmetry": 0.0}, "Ir": {"Vzz_1e21_V_per_m2": -11.8, "asymmetry": 0.0, "Vzz_axis": "along c", "isotope": "191Ir", "quadrupole_coupling_size_MHz": 232, "highest_NQR_line_MHz": 116}, "Cu": {"Vzz_1e21_V_per_m2": 3.16, "asymmetry": 0.0, "isotope": "63Cu", "quadrupole_coupling_size_MHz": 16.8, "highest_NQR_line_MHz": 8.4}, "Ge": {"Vzz_1e21_V_per_m2": -6.01, "asymmetry": 0.56, "isotope": "73Ge", "quadrupole_coupling_size_MHz": 28.5, "highest_NQR_line_MHz": 4.63}}}, "ground_state": {"method": "r²SCAN", "program": "dft", "energy_above_hull_meV_per_atom": 88, "magnetic_order": "none"}, "notes_on_the_results": {"notes": ["By Löwdin's projections in the DFT code, Ir's d orbitals hold 8.20 electrons, and dxy + dx²−y² − (dxz + dyz)/2 − dz² is −0.04, with z along the axis of Vzz. These counts move charge from anions to cations, so they compare only between sites with like neighbours, and to about 0.03 electron. A positive imbalance makes Vzz more positive, but uneven p orbitals, which aren't counted, often outweigh it.", "The gradient at Ir is less sure than the known error says.", "At Y, Cu and Ge, a coarser mesh of k-points may change the gradient by up to a quarter, or by 0.04 × 10²¹ V/m² where it is small."]}, "run_times": {"this_property": ["r²SCAN single point with electric field gradients (5 atoms, 4,608 k-points): 2.6 min on 4 vCPUs (Intel Xeon).", "r²SCAN single point with electric field gradients on a coarser k-mesh as a check (5 atoms, 2,304 k-points): 19 s on 4 vCPUs (Intel Xeon).", "r²SCAN single point (5 atoms, 972 k-points): 12 s on 4 vCPUs (AMD EPYC).", "Together these used 12 vCPU-minutes."]}}